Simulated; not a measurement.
{"formula": "La3IrSe2", "space_group": "Fddd", "property": "orbital make-up of the electronic states", "method": {"name": "r²SCAN+rVV10, with Löwdin's projections of the states", "program": "our DFT code", "known_error": "In our tests on 61 crystals, our DFT code and VASP agreed within 0.05 eV on a centre and 1 point on a share nine times in ten, but another choice of orbitals often changes a share by 10 to 60% of itself, and typically moves a centre by 0.1 eV, or by 0.3 for an early metal's d and 0.7 for a metal's p."}, "notes": ["Our DFT code projects the states on free atoms' orbitals, made orthogonal by Löwdin's method, and our own script averages over energy, so counts and shares are approximate.", "A shell's centre is the mean energy of the middle 80% of its filled states, over all its element's atoms, and its marks are the means around their 10% and 90% points. Its count includes its share of the bonds, so a formally empty shell has one too.", "Energies are from the Fermi level, and states are counted down to −12 eV, or −17 for La 5d and Se 4p. A shell may have gaps between its marks, so its centre is a mean and needn't be a level. Weight in a distant band can pull a mark far out, and the centre too.", "Densities of states are of both spins, and are converged to about 5%, except beside narrow peaks and in dips. Those at the Fermi level are averaged over about 0.1 eV, so beside a steep edge they take in its tail.", "The rest of the states lies in shells that aren't named, such as most elements' outer s, or in no orbital, as between the atoms. Most metals' empty p shells aren't projected on, so their neighbours' counts and shares take in part of that weight.", "The d shell of La is wide enough to take in part of the neighbours' states, so its weight in the filled states and at the Fermi level can be too high.", "The f shell of La is empty in the free atom, so its count is mixed in from other states, and its weight in the filled states and at the Fermi level depends much on the projection.", "These states are calculated without spin–orbit coupling, which would split Ir 5d and Se 4p."], "values": {"filled_shells": {"La 5d": {"electrons_per_atom": 2.0, "centre_eV": -2.97, "lower_mark_eV": null, "upper_mark_eV": -0.2}, "La 4f": {"electrons_per_atom": 0.2, "centre_eV": -2.55, "lower_mark_eV": -3.8, "upper_mark_eV": -0.6}, "Ir 5d": {"electrons_per_atom": 8.0, "centre_eV": -2.7, "lower_mark_eV": -3.5, "upper_mark_eV": -2.3}, "Se 4p": {"electrons_per_atom": 4.5, "centre_eV": -3.88, "lower_mark_eV": -4.7, "upper_mark_eV": -2.7}}, "states_at_the_fermi_level_per_eV_per_atom": 0.58, "mean_states_per_eV_per_atom_in_ranges_from_the_fermi_level": {"−1.5 to 0 eV": 0.22, "−0.3 to 0 eV": 0.56, "0 to 0.3 eV": 0.67, "0 to 1.5 eV": 0.73}, "shares_at_the_fermi_level_percent": {"La 5d": 70, "La 4f": 6, "Se 4p": 5, "Ir 5d": 3, "the rest": 16}, "states_at_the_fermi_level_per_eV_per_atom_of_its_element": {"La 5d": 0.8, "La 4f": 0.072, "Ir 5d": 0.089, "Se 4p": 0.086}}, "structure": {"origin_choice": 2, "cell": {"a": 8.614, "b": 12.412, "c": 25.272}, "sites": [["La", "16e", 0.347, 0.125, 0.125], ["La", "32h", 0.1104, 0.3707, 0.2137], ["Ir", "16g", 0.125, 0.125, 0.0409], ["Se", "16g", 0.125, 0.125, 0.378], ["Se", "16g", 0.125, 0.125, 0.5456]], "relaxed_in": "r²SCAN+rVV10", "starting_structure": "a calculated one from the Alexandria database"}, "ground_state": {"method": "r²SCAN+rVV10", "program": "our DFT code", "energy_above_hull_meV_per_atom": 6, "magnetic_order": "none"}, "notes_on_the_results": {"notes": ["Part of La 5d lies far down, among the s bands, which pull its lower mark down to −6.6 eV, so that isn't given as a value.", "Within 1.5 eV of the Fermi level the density of states, per eV and atom and averaged over about 0.1 eV, is highest (1.06) at the upper end of that range. Unaveraged, it is under 0.002, as in a gap or a very light band, from about −2.12 to −0.57 eV."]}, "run_times": {"this_property": ["Our DFT code, r²SCAN+rVV10 single point with density of states (24 atoms, 5×5×5 k-mesh, 10×10×10 k-mesh for the density of states): 7.8 min on 16 vCPUs (Intel Xeon)."]}}